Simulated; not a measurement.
{"formula": "Sn3SbAs2", "space_group": "Fmm2", "property": "relaxed structure and formation energy", "method": {"name": "r²SCAN+rVV10", "program": "dft"}, "notes": ["A learned potential took the relaxation's first steps, and DFT finished it. No distortion of lower symmetry was looked for, except any that an order of spins or orbitals brings, so the crystal may be unstable against one.", "The values with spin–orbit coupling rest on a further run, with no atom moved. All the others leave it out.", "The hull is built from a list of measured and predicted phases of these elements, in the same method. Most of those were relaxed by a learned potential and then loosely by DFT, which in a few left the potential's cell as it was.", "The states at the Fermi level are averaged over about 0.1 eV.", "A label such as Sn1 counts that element's sites, in the structure's order.", "Our list of phases has no other structure of this formula, so none was compared."], "structure": {"cell": {"a": 5.759, "b": 17.122, "c": 6.389}, "sites": [["Sn", "4a", 0, 0, 0], ["Sn", "8c", 0, 0.1726, 0.4673], ["Sb", "4a", 0, 0, 0.5514], ["As", "8c", 0, 0.1675, 0.0449]], "relaxed_in": "r²SCAN+rVV10", "before_relaxation": {"source": "a calculated one from the Alexandria database", "space_group": "Fmm2", "cell": {"a": 5.847, "b": 17.36, "c": 6.445}, "sites": [["Sn", "4a", 0, 0, 0], ["Sn", "8c", 0, 0.1726, 0.4632], ["Sb", "4a", 0, 0, 0.5482], ["As", "8c", 0, 0.1672, 0.039]]}}, "values": {"formation_energy_eV_per_atom": -0.047, "energy_above_hull_meV_per_atom": 22, "cohesive_energy_eV_per_atom": 3.27, "band_gap_eV": 0.0, "states_at_fermi_level_per_eV_per_atom": 0.29, "unenhanced_sommerfeld_coefficient_mJ_per_K2_per_mol_of_atoms": 0.68, "density_g_per_cm3": 6.62, "volume_Å3_per_atom": 26.25, "magnetic_order": "none", "formation_energy_with_spin_orbit_eV_per_atom": -0.044, "band_gap_with_spin_orbit_eV": 0.0, "states_at_fermi_level_with_spin_orbit_per_eV_per_atom": 0.29, "dimensions_of_bonding": 3, "is_polar": true, "nearest_neighbours_Å": {"Sn–As": 2.7, "Sn–Sb": 2.87}, "neighbours": {"Sn1": "4 Sb (1 at 2.87, 2 at 2.90 and 1 at 3.52 Å) and 2 As at 2.88 Å", "Sn2": "4 As (1 at 2.70, 1 at 2.78 and 2 at 2.92 Å) and 1 Sb at 3.00 Å [SnAs₄, with angles of 90, 100, 102 and 160°]", "Sb": "6 Sn (5 at 2.87 to 3.00 and 1 at 3.52 Å) [octahedron, uneven bonds, angles 80 to 100°]", "As": "5 Sn at 2.70 to 2.92 Å [AsSn₅ square pyramid]"}, "shortest_distances_of_other_pairs_Å": {"Sn–Sn": 3.91}, "lowest_mixture_of_other_formulas": [{"formula": "Sn4As3", "space_group": "R-3m", "share_of_atoms": 0.778, "formation_energy_eV_per_atom": -0.087, "structure_is_from": "the Materials Project"}, {"formula": "SnSb", "space_group": "C2/m", "share_of_atoms": 0.111, "formation_energy_eV_per_atom": -0.014, "structure_is_by_analogy": true}, {"formula": "Sb", "share_of_atoms": 0.111}], "energy_above_that_mixture_meV_per_atom": 22}, "notes_on_the_results": {"notes": ["Through its 2 As, Sn1 shares corners with 8 Sn (Sn–As–Sn 91 to 164°). Through its 4 As, Sn2 shares edges with 2 Sn, and corners with 12 Sn (Sn–As–Sn 91 to 164°). That count leaves out Sb.", "The formation energy is relative to grey Sn, rhombohedral Sb and grey As.", "No moments survive from a start with parallel spins."], "on_the_method": {"known_error": "On compounds with a large volume per atom in our tests, it missed measured formation enthalpies by 0.06 eV per atom and volumes by 1.7% on average. Its competing phases and elements may have used any of our builds. Put on one zero, their energies agreed within 0.13 meV per atom in nine of ten, but about one magnetic run in fifty ended in another state."}}, "run_times": {"relaxation_and_ground_state": ["The learned potential PET-MAD, first guess at the structure, which DFT may not use (6 atoms): 14 s on 4 vCPUs (AMD EPYC).", "r²SCAN+rVV10 single point, 4 runs (6 atoms): from 13 s (189 k-points, light settings) to 29 s (576 k-points) on 4 vCPUs (AMD EPYC), summing to 77 s.", "r²SCAN+rVV10 relaxation, 2 runs (6 atoms): 13 s (243 k-points, 7 steps) and 18 s (576 k-points, 6 steps) on 16 vCPUs (AMD EPYC).", "r²SCAN+rVV10 single point with band energies (6 atoms, 288 k-points, bands at 229 k-points): 13 s on 16 vCPUs (AMD EPYC).", "r²SCAN+rVV10 single point with density of states (6 atoms, 135 k-points, 1,080-point k-mesh for the density of states): 12 s on 16 vCPUs (AMD EPYC).", "r²SCAN+rVV10+SOC single point with density of states (6 atoms, 135 k-points, 1,080-point k-mesh for the density of states): 27 s on 16 vCPUs (AMD EPYC).", "Together these used 28 vCPU-minutes."]}}